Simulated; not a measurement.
{"formula": "Na3CrCl6", "space_group": "P-31c", "property": "magnetic ordering temperature, exchange couplings and magnons", "method": {"name": "r²SCAN+U (U = 1 eV on Cr) fit to collinear orders' energies, with a classical Monte Carlo", "program": "The DFT code and UppASD 6.0.2", "known_error": "On oxides and fluorides with a U it was mostly too low, and came within a quarter of the measured ordering temperature for 7 of 9 in our first test but only 1 of 11 in a second, where it gave 0.1 to 2 times the measured one, and it was far too high for a ferromagnetic iodide."}, "notes": ["These values belong to the calculated collinear order, which may well not be the real one, and another order would have others.", "The couplings are from the energies of collinear orders, with the relaxed crystal held. 9 runs were made, in cells of up to 40 atoms. The k-meshes have 12 to 32 points.", "The Curie–Weiss temperature is much rougher than an ordering temperature, and can have the wrong sign where couplings compete.", "A coupling's neighbours are the number of such pairs that an atom of its first site has, on average.", "With the same couplings, quantum spins S would have mean-field and Curie–Weiss temperatures (S + 1)/S times as large as these classical ones.", "With a U the couplings and magnons may still be too strong. Classical spins order too low, which can hide that in the temperature.", "The remaining notes are on the crystal's structure and ground state.", "In our tests on five chlorides and bromides, the gap in r²SCAN with a U was up to 1.5 eV too narrow.", "r²SCAN+U can choose the wrong magnetic order, or give one to a crystal that really has none."], "caution": "The crystal's structure or ground state is in some doubt; see the notes after the results.", "values": {"curie_temperature_K": 1.4, "mean_field_temperature_K": 2.0, "curie_weiss_temperature_K": 2.0, "model_keeps_the_order": true, "magnon_bandwidth_meV": 0.75, "spin_wave_stiffness_meV_Å2": 2.1, "exchange_stiffness_pJ_per_m": 0.01, "mean_spins_with_what_they_induce_μB": {"Cr": 3.0}, "chief_couplings": [{"pair": "Cr–Cr", "distance_Å": 6.8, "neighbours": 6, "J_meV": -0.01}, {"pair": "Cr–Cr", "distance_Å": 7.19, "neighbours": 6, "J_meV": 0.09}]}, "structure": {"cell": {"a": 6.801, "c": 12.055}, "sites": [["Na", "2a", 0, 0, 0.25], ["Na", "4f", "1/3", "2/3", 0.5408], ["Cr", "2c", "1/3", "2/3", 0.25], ["Cl", "12i", 0.0562, 0.379, 0.1344]], "relaxed_in": "r²SCAN+U (U = 1 eV on Cr)", "starting_structure": "a calculated one from the Materials Project"}, "ground_state": {"method": "r²SCAN+U", "program": "dft", "energy_above_hull_meV_per_atom": 2, "magnetic_order": "ferromagnetic", "kind_of_order_is_decided_in_this_method": false}, "notes_on_the_results": {"notes": ["They are fitted to E = −Σ J e·e over pairs of unit vectors, so a positive J favours parallel spins. There are 2 couplings, out to 7.2 Å, which take in those of longer bonds. The fit misses the energies by 0.00 meV per spin, where those energies span 0.57 meV per spin.", "All of one atom's couplings add up to: Cr +0.52 meV.", "In the model this order is stable against every small turn, so no spiral, canting or other order lies lower.", "The magnons are from linear spin-wave theory without anisotropy. Their stiffness is the geometric mean of three principal values that run from 1.1 to 6.8 meV Å².", "The remaining notes are on the crystal's structure and ground state.", "The magnetic order is undecided, since the lowest states are too close to rank with confidence.", "The gap depends on the order: in r²SCAN+U and on the same k-points, another state, with opposed spins and no net moment, has a gap that is 0.05 eV wider."]}, "run_times": {"this_property": ["r²SCAN+U single point, 2 runs (20 atoms, 32 k-points, spin-polarised): 18 to 25 s each on 4 vCPUs (AMD EPYC).", "r²SCAN+U single point, 7 runs (40 atoms, spin-polarised): from 13 s (16 k-points) to 22 s (12 k-points) on 16 vCPUs (AMD EPYC), summing to 1.8 min.", "UppASD, classical Heisenberg Monte Carlo temperature scan with the model's ground state and spin waves (2 spins and 12 couplings per cell, supercells of some thousands of spins): 23 s on 16 vCPUs (AMD EPYC).", "Together these used 38 vCPU-minutes."]}}